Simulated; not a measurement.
{"formula": "TiFeGa5", "space_group": "P4/mmm", "property": "Bader charges", "method": {"name": "r²SCAN, with Bader's analysis of the density", "program": "our DFT code", "known_error": "In our tests on over 100 crystals, our DFT code's and VASP's mean charges of an element differed by 0.01 e in the median, and by about 0.3 e at most, in perchlorates, where our DFT code's match a calculation with all the electrons."}, "notes": ["Sites are numbered by element in the order of the structure's list, and are given only where an element's atoms differ by 0.05 e or more.", "A Bader charge is not an oxidation state: in a salt it's usually smaller, and in an alloy it also counts how the atoms share the space.", "Our own script averages the atoms' charges, and gives any maximum of the density on a bond between two like atoms of a non-metal or metalloid to those atoms.", "Electrons between the atoms, as in an electride, count as an atom's unless the density has a maximum there.", "The remaining notes are on the crystal's structure and ground state.", "r²SCAN puts the magnetic metals Cr, Fe and Co too low in energy beside many of their compounds, so one that has been made can seem unstable, most of all where that element is among its competing phases.", "r²SCAN can give a metal moments that are too large, or that the real one lacks, and can choose the wrong order."], "values": {"mean_charges_e": {"Ti": 1.22, "Fe": -0.24, "Ga": -0.2}, "charges_of_unlike_sites_e": {"Ga1": -0.46, "Ga2": -0.13}, "mean_basin_volumes_Å3": {"Ti": 11.1, "Fe": 12.9, "Ga": 16.5}}, "structure": {"cell": {"a": 4.026, "c": 6.584}, "sites": [["Ti", "1a", 0, 0, 0], ["Fe", "1b", 0, 0, 0.5], ["Ga", "1c", 0.5, 0.5, 0], ["Ga", "4i", 0, 0.5, 0.2951]], "relaxed_in": "r²SCAN", "starting_structure": "a calculated one from the Alexandria database"}, "ground_state": {"method": "r²SCAN", "program": "our DFT code", "energy_above_hull_meV_per_atom": 30, "magnetic_order": "antiferromagnetic"}, "run_times": {"this_property": ["Our DFT code, r²SCAN single point with Bader charges (14 atoms, 400 k-points, spin-polarised): 49 s on 16 vCPUs (AMD EPYC)."]}}